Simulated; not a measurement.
{"formula": "Ca2BiF", "space_group": "P4/nmm", "property": "spin–orbit splittings at the band edges", "method": {"name": "r²SCAN with spin–orbit coupling", "program": "dft", "known_error": "In our tests on 11 semiconductors with no atom heavier than tellurium, r²SCAN's split-off energies were typically 5% under the measured ones (in Carrier and Wei, arXiv:cond-mat/0403409), while its gaps are usually too narrow, and its spin splittings have had only one test against measurement (Sakano et al., arXiv:1205.3005)."}, "notes": ["The bands, and so the gap, were made self-consistent with spin–orbit coupling, with no atom moved.", "The crystal has an inversion, which with time reversal keeps every level twofold, so no band's spins are split.", "The remaining notes are on the crystal's structure and ground state.", "The ground state's two gaps alone don't show whether spin–orbit coupling has inverted the bands.", "Without spin–orbit coupling, the gap in r²SCAN of a compound of Pb, Bi or Po can be far wider than the real one, as it is in PbTe and Bi₂Te₃.", "With spin–orbit coupling a gap in r²SCAN is usually too narrow, unless the bands are inverted, so it needn't be nearer the real one than the gap without."], "caution": "Some of these results are doubtful; see the notes after them.", "structure": {"origin_choice": 2, "cell": {"a": 4.678, "c": 8.857}, "sites": [["Ca", "2a", 0.75, 0.25, 0], ["Ca", "2c", 0.25, 0.25, 0.3498], ["Bi", "2c", 0.25, 0.25, 0.7162], ["F", "2c", 0.25, 0.25, 0.0825]], "relaxed_in": "r²SCAN", "starting_structure": "a calculated one from the Alexandria database"}, "values": {"r²SCAN_gap_without_the_coupling_eV": 1.08, "r²SCAN_gap_with_the_coupling_eV": 0.55, "valence_top_at": "Z", "conduction_bottom_at": "Γ", "valence_spin_splitting_meV": 0, "valence_spin_splitting_coefficient_α_eV_Å": 0, "conduction_spin_splitting_meV": 0, "conduction_spin_splitting_coefficient_α_eV_Å": 0}, "ground_state": {"method": "r²SCAN", "program": "dft", "energy_above_hull_meV_per_atom": 63, "magnetic_order": "none"}, "notes_on_the_results": {"notes": ["In so narrow a gap the coupling may have inverted the bands, which this calculation doesn't check.", "Without the coupling, neither edge is a threefold level that lies clear of the other bands, so no split-off energy is given.", "The remaining notes are on the crystal's structure and ground state.", "Another structure of this formula, one from Alexandria in space group P2_1/c, lies 49 meV per atom below the crystal."]}, "run_times": {"this_property": ["r²SCAN+SOC single point with band energies (8 atoms, 75 k-points, with a search for the band edges over many further k-points): 8 s on 16 vCPUs (AMD EPYC)."]}}